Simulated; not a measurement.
{"formula": "AgCu6VMo5O24", "space_group": "P1", "property": "refractive index and optical absorption", "method": {"name": "r²SCAN by independent particles, moved to HSE06's gap, without excitons, local fields, phonons or spin–orbit coupling", "program": "dft", "known_error": "We have no test on magnets, and in our tests on 54 other crystals with direct gaps over 1.2 eV, it missed the refractive index measured below the gap by 3% on average."}, "notes": ["The onsets share the error of HSE06's gap. In our tests on nine magnetic oxides of copper, HSE06's gap was always wider than the measured one, by 1.4 eV on average.", "Coordinates of k are in the reciprocal axes of the conventional cell.", "The remaining notes are on the crystal's structure and ground state.", "r²SCAN binds monovalent Cu in oxides too weakly against divalent Cu and the metal, by about 0.1 eV for each Cu atom in our test against measurement. So it makes Cu₂O unstable against CuO and Cu, though the real one is stable.", "r²SCAN can choose the wrong magnetic order, or give one to a crystal that really has none."], "caution": "Some of these results are doubtful; see the notes after them.", "structure": {"cell": {"a": 6.732, "b": 8.471, "c": 9.84, "alpha": 102.31, "beta": 103.68, "gamma": 101.2}, "sites": [["Ag", "1a", 0.0157, 0.0011, 0.0139], ["Cu", "1a", 0.0596, 0.7169, 0.5344], ["Cu", "1a", 0.2586, 0.7827, 0.2861], ["Cu", "1a", 0.3759, 0.4588, 0.1094], ["Cu", "1a", 0.6254, 0.5516, 0.9054], ["Cu", "1a", 0.7646, 0.248, 0.7538], ["Cu", "1a", 0.962, 0.3138, 0.5095], ["V", "1a", 0.1157, 0.6, 0.8523], ["Mo", "1a", 0.2414, 0.1755, 0.7791], ["Mo", "1a", 0.4124, 0.2413, 0.3966], ["Mo", "1a", 0.6038, 0.7893, 0.6359], ["Mo", "1a", 0.7784, 0.8522, 0.2583], ["Mo", "1a", 0.8995, 0.4194, 0.1748], ["O", "1a", 0.0176, 0.2523, 0.6915], ["O", "1a", 0.0945, 0.5939, 0.6756], ["O", "1a", 0.1476, 0.5448, 0.1682], ["O", "1a", 0.1551, 0.7913, 0.9473], ["O", "1a", 0.1907, 0.9672, 0.6926], ["O", "1a", 0.2438, 0.1936, 0.9605], ["O", "1a", 0.2429, 0.3033, 0.4969], ["O", "1a", 0.3188, 0.0225, 0.3141], ["O", "1a", 0.337, 0.523, 0.9288], ["O", "1a", 0.3446, 0.7343, 0.5107], ["O", "1a", 0.4148, 0.3506, 0.263], ["O", "1a", 0.4985, 0.2738, 0.7758], ["O", "1a", 0.5198, 0.755, 0.2592], ["O", "1a", 0.6013, 0.6805, 0.7683], ["O", "1a", 0.6699, 0.292, 0.5206], ["O", "1a", 0.6728, 0.4907, 0.0951], ["O", "1a", 0.6925, 0.0077, 0.7187], ["O", "1a", 0.7773, 0.7306, 0.5373], ["O", "1a", 0.7754, 0.8334, 0.0781], ["O", "1a", 0.8369, 0.061, 0.3466], ["O", "1a", 0.8659, 0.2185, 0.0759], ["O", "1a", 0.8732, 0.4821, 0.8667], ["O", "1a", 0.9129, 0.4197, 0.3552], ["O", "1a", 0.9955, 0.7619, 0.3391]], "relaxed_in": "r²SCAN", "starting_structure": "a calculated one from the Materials Project"}, "values": {"refractive_index_at_long_wavelengths": 2.13, "electronic_permittivity": 4.53, "refractive_index_at_589_nm": 2.28, "refractive_index_at_589_nm_by_polarisation": {"at 47° from c": 2.18, "at 42° from a": 2.3, "at 28° from b": 2.35}, "birefringence_at_long_wavelengths": 0.087, "birefringence_at_589_nm": 0.164, "abbe_number": null, "onset_of_direct_absorption_at_1_per_μm_eV": 2.44, "onset_above_band_gap_eV": 0.03, "onset_of_direct_absorption_at_10_per_μm_eV": 2.45, "direct_absorption_at_589_nm_per_μm": 0, "efficiency_of_an_ideal_solar_cell_0.5_μm_thick_by_direct_absorption_percent": 12.4}, "ground_state": {"method": "r²SCAN", "program": "dft", "energy_above_hull_meV_per_atom": 13, "magnetic_order": "ferrimagnetic", "kind_of_order_is_decided_in_this_method": false}, "notes_on_the_results": {"notes": ["Every transition is moved up by 1.77 eV, which makes the least direct gap 2.44 eV, as in HSE06. The band gap in HSE06 is 2.42 eV, and without a phonon or the flip of a spin nothing is absorbed between the two.", "The transition across r²SCAN's least direct gap, at the zone-boundary point k = (0, 0.5, −0.5), is weak: its Kane energy 2|p|²/m is 0.03 eV, as a mean over polarisations. That is summed over the 2 transitions within about 0.03 eV of the lowest. No transition at that point up to 3.0 eV higher has a mean Kane energy of 1 eV. But absorption is strong just above that gap, so the transition across the least direct gap doesn't describe the edge.", "Up to 9 eV, the mean ε₂, smoothed by 0.1 eV, has peaks of 1.3 at 3.9 eV and 5.6 at 7.8 eV.", "The mean index doesn't rise from 656 nm to 486, where it is 2.23 and 1.89, so it has no Abbe number.", "Sunlight (AM1.5G) offers 7.3 mA/cm² above the band gap of 2.42 eV, of which a film 500 nm thick on a mirror, with no reflection at its front, absorbs 6.4. With only the radiative loss of a perfect absorber with that gap, a film's efficiency would be 12.4%. That is as uncertain as the absorption near the edge.", "The shift exceeds the gap that it corrects, so the strength of the absorption near the edge is uncertain. Where that absorption is strong, the index is uncertain too, even at long wavelengths. In a magnet one shift for all transitions is crude, and those within an ion's own shell, which colour many such crystals, are missing.", "The remaining notes are on the crystal's structure and ground state.", "The magnetic order is undecided, since the lowest states are too close to rank with confidence. Its opposed Cu moments are equal, as in an antiferromagnet, and it counts as ferrimagnetic only because no symmetry relates their sites.", "Without a U, the gap in r²SCAN of a compound with moments on an open d shell can be several times too narrow."]}, "run_times": {"this_property": ["HSE06 single point with band energies (37 atoms, 18 k-points, bands at 7 k-points, spin-polarised): 2.2 min on 32 vCPUs (AMD EPYC).", "r²SCAN single point with independent-particle optics (37 atoms, 96 k-points, 24-point k-mesh for the optics, 320 bands, k·p interpolation between the k-points, spin-polarised): 4.0 min on 16 vCPUs (AMD EPYC).", "r²SCAN single point with independent-particle optics (37 atoms, 96 k-points, 1 k-point for the optics, 78 empty bands, spin-polarised): 4.7 min on 16 vCPUs (AMD EPYC).", "Together these used 3.5 vCPU-hours."]}}